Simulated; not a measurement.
{"formula": "Na2Ti2Sb2O", "space_group": "I4/mmm", "property": "relaxed structure and ground state", "method": {"name": "SCAN", "program": "VASP 6.6.1", "in_general": "The crystal is relaxed with density functional theory in VASP, a plane-wave PAW code, using SCAN, a meta-GGA functional, with spin. DFT starts from a learned potential's guess (PET-MAD or PET-OMat) where that lies near the starting structure, and from the starting structure too where the guess goes far. A few collinear magnetic orders are tried wherever a moment survives, and the relaxation keeps the starting symmetry unless such an order lowers it. All this is at 0 K, for perfectly ordered crystals, without zero-point energy, spin–orbit coupling, a Hubbard U or long-range dispersion forces. VASP gives the energies, forces and stresses, and our own optimiser moves the atoms and the cell, with the stress corrected for the finite cutoff.", "caveats": ["The ground state's runs didn't search the filling of the open d or f shell, so a state of lower energy, perhaps with a gap, may have been missed."]}, "caution": "Some of these results are doubtful; see the notes after them.", "values": {"volume_Å3_per_atom": 20.22, "density_g_per_cm3": 4.71, "formation_energy_eV_per_atom": -1.224, "band_gap_eV": 0.0, "magnetic_order": "antiferromagnetic", "net_spin_moment_μB_per_formula_unit": 0.0, "largest_atomic_spin_moment_μB": 0.54}, "structure": {"cell": {"a": 4.153, "c": 16.412}, "sites": [["Na", "4e", 0, 0, 0.1809], ["Ti", "4c", 0, 0.5, 0], ["Sb", "4e", 0, 0, 0.3786], ["O", "2a", 0, 0, 0]], "relaxed_in": "SCAN", "starting_structure": "a measured one from the Crystallography Open Database", "before_relaxation": {"space_group": "I4/mmm", "cell": {"a": 4.153, "c": 16.56}, "sites": [["Na", "4e", 0, 0, 0.1812], ["Ti", "4c", 0, 0.5, 0], ["Sb", "4e", 0, 0, 0.3785], ["O", "2a", 0, 0, 0]]}}, "measured": ["Measured at an unlisted temperature: a = 4.153 Å and c = 16.560 Å (Ozawa et al., Journal of Solid State Chemistry 153, 275, 2000; COD 1521710). The relaxed volume is 0.9% smaller. In the measured cell, the relaxed fractional coordinates put every atom within 0.01 Å of its measured place."], "notes_on_the_results": {"notes": ["Relaxed Na₂Ti₂Sb₂O: space group I4/mmm, 7 atoms in the primitive cell, 20.22 Å³ per atom, 4.71 g/cm³", "Neighbours: Na has 1 O at 2.97 Å and 5 Sb (4 at 3.09 and 1 at 3.25 Å). Ti has 2 O at 2.08 Å (180° apart), 4 Sb at 2.88 Å and 4 Ti at 2.94 Å. Sb has 4 Ti at 2.88 Å and 5 Na (4 at 3.09 and 1 at 3.25 Å). O has 4 Ti at 2.08 Å and 2 Na at 2.97 Å [OTi₄ square]. The shortest Na–Ti distance is 3.62 Å, Na–Na 3.71 Å and Sb–Sb 3.98 Å.", "Formation energy: −1.224 eV per atom, from bcc Na (space group Im-3m), ω-Ti (space group P6/mmm, ferrimagnetic in SCAN, unlike the real metal; SCAN puts this form 27 meV per atom lower than hcp Ti), rhombohedral Sb (space group R-3m) and O₂ molecules.", "Magnetism: antiferromagnetic, with no net moment. Spins are opposed in half of the Ti–Ti pairs at 2.94 Å and in half at 4.15 Å. The pairs that O bridges at over 140° are Ti–O–Ti at 4.15 Å (180°), all opposed. The moments within atomic spheres, whose radii are about 0.4 of each atom's shortest bond and so grow with it, are Ti ±0.54; Sb ±0.07 and 0.00 μB.", "This is the lowest state found from nine collinear starts. On the structure relaxed from parallel spins, rougher runs with fewer k-points give the states these energies in meV per Ti, by the share of Ti–Ti pairs that are opposed: this order (half at 2.94 Å, half at 4.16 Å and half at 8.20 Å), −10.3; none at 2.94 Å, none at 4.16 Å and all at 8.20 Å, −1.2; parallel, 0; all at 2.94 Å, none at 4.16 Å and none at 8.20 Å (0.3 μB on Ti), +22; half at 2.94 Å, all at 4.16 Å and none at 8.20 Å (0.4 μB on Ti), +43. With each relaxed and with the full k-points, this state lies 17.4 meV per Ti below parallel spins. The list leaves out further states, from +9.0 up.", "This order shifts atoms by up to 0.03 Å, which is averaged out in the structure above.", "Band gap (SCAN): none, as the valence and conduction bands overlap, by at least 0.33 eV. The density of states at the Fermi level, averaged over about 0.1 eV, is 0.17 per eV per atom."]}, "run_times": {"this_calculation": ["VASP, SCAN single point, 7 runs (light settings): from 2.6 min (7 atoms, 243 k-points) to 22 min (14 atoms, 100 k-points, spin-polarised) on 4 vCPUs (AMD EPYC), summing to 72 min.", "VASP, SCAN single point, 8 runs (spin-polarised): from 9.8 min (7 atoms, 400 k-points) to 47 min (28 atoms, 50 k-points, light settings) on 16 vCPUs, summing to 3.2 h.", "VASP, SCAN single point (28 atoms, 100 k-points, spin-polarised): 57 min on 32 vCPUs (AMD EPYC).", "The learned potential PET-OMat, finite-difference Hessian to precondition DFT's relaxation, 3 runs: from 10 s (7 atoms) to 16 s (28 atoms) on 4 vCPUs, summing to 41 s.", "VASP, SCAN relaxation, 2 runs (spin-polarised): 56 min (7 atoms, 147 k-points, 4 steps) and 75 min (14 atoms, 72 k-points, 9 steps) on 16 vCPUs.", "VASP, SCAN relaxation (28 atoms, 45 k-points, spin-polarised, 4 steps): 65 min on 32 vCPUs (AMD EPYC).", "VASP, SCAN single point with band energies, 3 runs (28 atoms, 100 k-points, spin-polarised): from 66 min (bands at 38 k-points) to 1.7 h (bands at 106 k-points) on 32 vCPUs (AMD EPYC), summing to 4.0 h.", "Together these used 283 vCPU-hours."]}}